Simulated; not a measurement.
{"formula": "YOF", "space_group": "Fddd", "property": "orbital make-up of the electronic states", "method": {"name": "r²SCAN, with Löwdin's projections of the states", "program": "our DFT code", "known_error": "In our tests on 61 crystals, our DFT code and VASP agreed within 0.05 eV on a centre and 1 point on a share nine times in ten, but another choice of orbitals often changes a share by 10 to 60% of itself, and typically moves a centre by 0.1 eV, or by 0.3 for an early metal's d and 0.7 for a metal's p."}, "notes": ["Our DFT code projects the states on free atoms' orbitals, made orthogonal by Löwdin's method, and our own script averages over energy, so counts and shares are approximate.", "A shell's centre is the mean energy of the middle 80% of its filled states, over all its element's atoms, and its marks are the means around their 10% and 90% points. Its count includes its share of the bonds, so a formally empty shell has one too.", "What a shell has below the lowest energy that is counted, as in the 2s bands of N, O and F, is left out, so its count can be short.", "Energies are from the valence-band top, and states are counted down to −12 eV. A shell may have gaps between its marks, so its centre is a mean and needn't be a level. Weight in a distant band can pull a mark far out, and the centre too.", "The shares of the highest filled and the lowest empty state are means over any states that are degenerate with them. Those within 0.3 eV can differ, since a flatter band nearby can outweigh that state.", "The d shell of Y is wide enough to take in part of the neighbours' states, so its weight in the filled states can be too high.", "The remaining notes are on the crystal's structure and ground state.", "The gap in r²SCAN is typically 20 to 30% too narrow, by our tests."], "caution": "Some of these results are doubtful; see the notes after them.", "values": {"filled_shells": {"Y 4d": {"electrons_per_atom": 1.1, "centre_eV": -2.27, "lower_mark_eV": -3.9, "upper_mark_eV": -0.7}, "O 2p": {"electrons_per_atom": 5.0, "centre_eV": -1.06, "lower_mark_eV": -2.3, "upper_mark_eV": -0.3}, "F 2p": {"electrons_per_atom": 5.6, "centre_eV": -3.27, "lower_mark_eV": -3.9, "upper_mark_eV": -2.0}}, "shares_within_0.3_eV_of_the_valence_band_top_percent": {"O 2p": 88, "Y 4d": 5, "F 2p": 4, "the rest": 3}, "shares_within_0.3_eV_of_the_conduction_band_bottom_percent": {"Y 4d": 35, "O 2p": 1, "F 2p": 1, "the rest": 63}, "shares_of_the_highest_filled_state_percent": {"O 2p": 92, "F 2p": 2, "Y 4d": 2, "the rest": 3}, "shares_of_the_lowest_empty_state_percent": {"Y 4d": 32, "the rest": 68}}, "structure": {"origin_choice": 2, "cell": {"a": 7.367, "b": 8.742, "c": 10.716}, "sites": [["Y", "16f", 0.125, 0.4248, 0.125], ["O", "16g", 0.125, 0.125, 0.4919], ["F", "16c", 0, 0, 0]], "relaxed_in": "r²SCAN", "starting_structure": "a calculated one from the Open Quantum Materials Database"}, "ground_state": {"method": "r²SCAN", "program": "our DFT code", "energy_above_hull_meV_per_atom": 64, "magnetic_order": "none"}, "notes_on_the_results": {"notes": ["The rest of the states lies in shells that aren't named, such as most elements' outer s, or in no orbital, as between the atoms. At the conduction-band bottom it is so large that the named shells are a poor description. Most metals' empty p shells aren't projected on, so their neighbours' counts and shares take in part of that weight.", "The remaining notes are on the crystal's structure and ground state.", "The crystal lies 64 meV per atom above another structure of this formula, a measured one (COD 2106385) in space group R-3m."]}, "run_times": {"this_property": ["Our DFT code, r²SCAN single point with density of states (12 atoms, 5×5×5 k-mesh, 11×11×11 k-mesh for the density of states): 9 s on 16 vCPUs (AMD EPYC)."]}}